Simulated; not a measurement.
{"formula": "YAcO2Se", "space_group": "P4mm", "property": "orbital make-up of the electronic states", "method": {"name": "r²SCAN, with Löwdin's projections of the states", "program": "our DFT code", "known_error": "In our tests on 61 crystals, our DFT code and VASP agreed within 0.05 eV on a centre and 1 point on a share nine times in ten, but another choice of orbitals often changes a share by 10 to 60% of itself, and typically moves a centre by 0.1 eV, or by 0.3 for an early metal's d and 0.7 for a metal's p."}, "notes": ["Our DFT code projects the states on free atoms' orbitals, made orthogonal by Löwdin's method, and our own script averages over energy, so counts and shares are approximate.", "A shell's centre is the mean energy of the middle 80% of its filled states, over all its element's atoms, and its marks are the means around their 10% and 90% points. Its count includes its share of the bonds, so a formally empty shell has one too.", "What a shell has below the lowest energy that is counted, as in the 2s bands of N, O and F, is left out, so its count can be short.", "Energies are from the valence-band top, and states are counted down to −12 eV. A shell may have gaps between its marks, so its centre is a mean and needn't be a level. Weight in a distant band can pull a mark far out, and the centre too.", "The shares of the highest filled and the lowest empty state are means over any states that are degenerate with them. Those within 0.3 eV can differ, since a flatter band nearby can outweigh that state.", "The rest of the states lies in shells that aren't named, such as most elements' outer s, or in no orbital, as between the atoms. Most metals' empty p shells aren't projected on, so their neighbours' counts and shares take in part of that weight.", "The d shells of Y and Ac are wide enough to take in part of the neighbours' states, so their weight in the filled states can be too high.", "The f shell of Ac is empty in the free atom, so its count is mixed in from other states, and its weight in the filled states depends much on the projection.", "r²SCAN puts the empty f levels of Ac too low, so their share of the lowest empty states can be too high.", "These states are calculated without spin–orbit coupling, which would split Se 4p.", "The remaining notes are on the crystal's structure and ground state.", "The gap in r²SCAN is typically 20 to 30% too narrow, by our tests.", "With spin–orbit coupling a gap in r²SCAN is usually too narrow, so it needn't be nearer the real one than the gap without."], "values": {"filled_shells": {"Y 4d": {"electrons_per_atom": 1.3, "centre_eV": -2.65, "lower_mark_eV": -4.1, "upper_mark_eV": -1.1}, "Ac 6d": {"electrons_per_atom": 1.3, "centre_eV": -2.53, "lower_mark_eV": -6.6, "upper_mark_eV": -0.9}, "Ac 5f": {"electrons_per_atom": 0.4, "centre_eV": -2.01, "lower_mark_eV": -6.2, "upper_mark_eV": -0.6}, "O 2p": {"electrons_per_atom": 4.8, "centre_eV": -2.54, "lower_mark_eV": -3.4, "upper_mark_eV": -1.4}, "Se 4p": {"electrons_per_atom": 4.7, "centre_eV": -1.04, "lower_mark_eV": -2.2, "upper_mark_eV": -0.4}}, "shares_within_0.3_eV_of_the_valence_band_top_percent": {"Se 4p": 78, "O 2p": 10, "Ac 6d": 4, "Ac 5f": 3, "Y 4d": 2, "the rest": 3}, "shares_within_0.3_eV_of_the_conduction_band_bottom_percent": {"Y 4d": 39, "Ac 6d": 29, "Ac 5f": 10, "O 2p": 3, "Se 4p": 1, "the rest": 17}, "shares_of_the_highest_filled_state_percent": {"Se 4p": 77, "O 2p": 14, "Ac 6d": 2, "Ac 5f": 2, "Y 4d": 1, "the rest": 3}, "shares_of_the_lowest_empty_state_percent": {"Y 4d": 40, "Ac 6d": 27, "Ac 5f": 12, "O 2p": 1, "the rest": 20}}, "structure": {"cell": {"a": 4.192, "c": 6.45}, "sites": [["Y", "1a", 0, 0, 0], ["Ac", "1b", 0.5, 0.5, 0.3406], ["O", "2c", 0.5, 0, 0.1194], ["Se", "1a", 0, 0, 0.5661]], "relaxed_in": "r²SCAN", "starting_structure": "a calculated one from the Alexandria database"}, "ground_state": {"method": "r²SCAN", "program": "our DFT code", "energy_above_hull_meV_per_atom": 18, "magnetic_order": "none"}, "run_times": {"this_property": ["Our DFT code, r²SCAN single point with density of states (5 atoms, 144 k-points, 1,521-point k-mesh for the density of states): 60 s on 4 vCPUs (Intel Xeon)."]}}